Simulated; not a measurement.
{"material": "amorphous Ge₃₄Se₅₁Te₁₅", "nominal_atomic_percent": {"Ge": 34.0, "Se": 51.0, "Te": 15.0}, "how_its_cells_were_made": "A learned potential (a NEP) cooled 6 melts of about 100 atoms (starting temperature 1200 K) at 0.7 K/ps, under 0.3 GPa, and another, PET-MAD, annealed them. VASP, in r²SCAN+rVV10 without spin, then relaxed each glass's atoms and volume at 0 K. The melts were cooled under a load, which was chosen to bring six trial glasses near their measured densities. So fast a quench leaves more disorder than a real glass has, and the composition may really crystallise or unmix.", "cell": "Number 2 of 6. One cell's values scatter about the glass's.", "atoms_in_the_cell": {"Ge": 34, "Se": 51, "Te": 15}, "structure": {"method": "A learned potential's quench, last relaxed in r²SCAN+rVV10 by our DFT code.", "cubic_cell_side_angstrom": 14.452, "positions_angstrom": {"Ge": [[12.08, 6.79, 0.54], [7.78, 8.94, 6.02], [10.67, 4.81, 3.31], [4.65, 14.44, 9.12], [5.78, 6.81, 7.57], [14.17, 12.64, 3.78], [2.87, 6.27, 10.92], [10.14, 8.22, 3.27], [2.03, 0.53, 14.36], [10.5, 11.82, 10.83], [13.97, 13.66, 12.13], [5.72, 11.35, 0.98], [11.33, 10.7, 8.62], [5.8, 3.05, 10.64], [13.22, 5.61, 8.96], [5.75, 3.2, 6.95], [2.31, 10.59, 4.76], [7.71, 14.25, 4.74], [10.87, 14.23, 13.79], [14.1, 7.38, 12.05], [4.86, 7.82, 1.45], [11.12, 0.93, 3.15], [7.13, 12.46, 7.2], [12.29, 2.95, 6.21], [5.47, 5.78, 13.06], [4.21, 4.32, 3.64], [1.33, 8.62, 9.0], [1.41, 12.52, 9.2], [13.33, 9.51, 3.92], [2.88, 13.35, 2.95], [11.44, 0.02, 8.69], [10.6, 6.88, 11.49], [12.23, 2.7, 0.32], [3.07, 3.07, 12.89]], "Se": [[3.3, 8.72, 14.31], [6.79, 3.81, 12.65], [10.59, 1.93, 7.49], [8.89, 10.53, 12.18], [12.44, 11.27, 2.64], [14.31, 10.88, 5.65], [5.32, 12.22, 8.69], [7.44, 3.14, 5.24], [1.4, 12.86, 13.66], [5.38, 9.78, 2.7], [6.31, 0.75, 10.62], [1.63, 11.42, 2.39], [5.24, 6.96, 11.04], [9.74, 14.06, 10.33], [3.36, 5.13, 14.03], [0.84, 2.32, 13.24], [3.43, 3.41, 10.51], [2.7, 6.81, 8.45], [2.88, 13.78, 10.61], [2.93, 13.11, 5.26], [4.28, 4.9, 6.17], [11.26, 1.8, 12.67], [10.89, 8.76, 1.06], [4.24, 1.24, 13.78], [1.75, 0.89, 2.26], [8.74, 9.96, 4.02], [1.49, 8.76, 11.4], [10.9, 5.43, 13.44], [4.04, 6.78, 3.37], [11.67, 12.66, 7.24], [8.21, 6.8, 6.81], [10.8, 4.72, 5.66], [4.09, 1.52, 7.36], [11.82, 12.19, 12.98], [0.63, 14.17, 7.6], [9.94, 13.57, 3.99], [6.98, 4.03, 8.82], [14.11, 11.73, 10.54], [12.74, 5.46, 2.38], [6.72, 6.83, 0.33], [11.77, 8.03, 4.96], [7.88, 0.22, 7.09], [8.84, 6.25, 3.06], [2.48, 10.57, 8.23], [12.16, 8.64, 11.57], [14.27, 5.22, 11.06], [6.57, 12.16, 4.92], [13.07, 1.78, 4.27], [4.96, 13.52, 1.75], [14.36, 7.26, 14.38], [12.44, 0.14, 1.22]], "Te": [[9.73, 2.77, 1.92], [8.36, 14.21, 14.36], [6.21, 1.62, 3.6], [8.27, 11.79, 1.25], [1.54, 3.97, 3.71], [0.62, 6.15, 5.15], [8.5, 10.44, 8.14], [0.04, 3.95, 7.33], [0.95, 8.12, 3.1], [8.43, 8.29, 11.1], [13.47, 8.05, 8.0], [4.95, 10.25, 13.18], [13.81, 0.92, 9.44], [10.7, 5.18, 9.48], [5.25, 9.12, 6.21]]}}, "density": {"method": "The volume that VASP's r²SCAN+rVV10 gave after the learned potential's quench.", "known_error": "It was about 4% under the measured density in 32 chalcogenide glasses and films.", "g_per_cm3": 4.63}, "thermal_conductivity": {"method": "Calculated by the harmonic theory of Allen and Feldman, in r²SCAN+rVV10 without spin, by our plane-wave PAW DFT code. That relaxed the cell's atoms again at its volume, to 0.003 eV/Å, and found its force constants by perturbation theory, at 300 eV and Γ. They were interpolated to 4×4×4 wavevectors, with the long-ranged forces of the Born charges. A mode's diffusivity sums its couplings to the others by the heat flux, and we gave that sum's delta function a Gaussian's standard deviation of 0.38 meV, which is four spacings of the lower half of the modes. The modes have Bose–Einstein statistics, and the structure is frozen at every temperature. Anharmonicity, the long free paths of sound waves, any electrons' heat and a film's interfaces are left out.", "known_error": "It usually reads low, and it failed its check on changes. For about 35 chalcogenide glasses and films at room temperature, it gave a median of about 0.75 of the measured value, and 0.6 to 1.15 for eight in ten. Most bulk selenides read about 0.7, as did Ge₂Sb₂Te₅, the best-measured film, while one laboratory's films and two Te-rich glasses mostly read high. It followed the changes among bulk Ge–Ga–Se glasses, but among like tellurides it did worse than assuming none. Other temperatures are unchecked, and many such glasses soften or crystallise below 600 K.", "at_300_k_w_per_m_k": 0.153, "along_x_y_and_z_at_300_k_w_per_m_k": [0.122, 0.173, 0.165], "by_temperature_w_per_m_k": {"100 K": 0.138, "150 K": 0.146, "200 K": 0.15, "250 K": 0.152, "300 K": 0.153, "400 K": 0.155, "500 K": 0.155, "600 K": 0.155}}, "dielectric_response": {"method": "Perturbation theory in r²SCAN+rVV10 by our DFT code, on one shifted k-point, with the ions' part from the harmonic modes at Γ. One soft mode can dominate that part in a cell.", "known_error": "These weren't checked against measurements, and defect levels in a quenched cell's gap can inflate them. In 99 chalcogenide cells the electronic constant was a median 6% above that of a method in VASP, and the static one 9%. In this cell, the program warned that the k-points may be too few for this response.", "electronic_dielectric_constant": 8.84, "static_dielectric_constant": 13.5, "mean_born_charges_e": {"Ge": 2.4, "Se": -1.44, "Te": -0.55}}, "run_times": ["r²SCAN+rVV10 relaxation, perturbation theory with a field and Allen–Feldman sums in our DFT code (100 atoms): 1,102 s on 16 vCPUs (AMD EPYC)."]}